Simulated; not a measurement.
{"formula": "IrTe2", "space_group": "C2", "property": "one free layer's structure and bands, and the energy to peel it off the crystal", "method": {"name": "r²SCAN+rVV10", "program": "dft", "known_error": "In our tests its exfoliation energies lay within the wide scatter of measurements for three crystals and 35% under the one measurement for a fourth, and of gapless layers only graphene has been compared, whose work function it put 0.3 eV too low."}, "notes": ["Energies are for each Å² that the layer has in the crystal.", "The layer's values leave out spin–orbit coupling.", "The shortest contact between the crystal's layers is Te–Te.", "The layer was relaxed with about 14 Å of vacuum between its images, keeping its symmetry, and wasn't tested for distortions or unstable vibrations. Its cell is converged to about 0.3% by its stress, with any steps made between relaxations in fixed cells.", "The space group and the ground state are the bulk crystal's, as are the sizes of the errors in the later notes, though their warnings about the method hold for the layer too.", "The remaining notes are on the crystal's structure and ground state.", "A real form can lie above another if it is made at high pressure or temperature. DFT can also misrank two forms, as r²SCAN puts rutile above anatase, and hcp Co above bcc."], "caution": "Some of these results are doubtful; see the notes after them.", "structure": {"free_layer": {"layer_group_in_its_standard_setting": "p211", "cell": {"a": 3.916, "b": 25.578, "gamma": 90.0}, "columns": ["element", "x", "y", "height_Å"], "atoms": [["Ir", 0.4941, 0.8636, -0.213], ["Ir", 0.6858, 0.6187, -0.19], ["Ir", 0.1895, 0.7564, -0.107], ["Ir", 0.0025, 0.0, 0.0], ["Ir", 0.0497, 0.5, 0.0], ["Ir", 0.1895, 0.2436, 0.107], ["Ir", 0.6858, 0.3813, 0.19], ["Ir", 0.4941, 0.1364, 0.213], ["Te", 0.0035, 0.8319, -1.752], ["Te", 0.1821, 0.5801, -1.63], ["Te", 0.6857, 0.7099, -1.52], ["Te", 0.5543, 0.4585, -1.47], ["Te", 0.6813, 0.2104, -1.438], ["Te", 0.5059, 0.9565, -1.431], ["Te", 0.0031, 0.0906, -1.292], ["Te", 0.1803, 0.3347, -1.222], ["Te", 0.1803, 0.6653, 1.222], ["Te", 0.0031, 0.9094, 1.292], ["Te", 0.5059, 0.0435, 1.431], ["Te", 0.6813, 0.7896, 1.438], ["Te", 0.5543, 0.5415, 1.47], ["Te", 0.6857, 0.2901, 1.52], ["Te", 0.1821, 0.4199, 1.63], ["Te", 0.0035, 0.1681, 1.752]], "relaxed_in": "r²SCAN+rVV10"}, "bulk_crystal": {"cell": {"a": 12.864, "b": 3.981, "c": 22.843, "beta": 92.22}, "sites": [["Ir", "2a", 0, 0, 0], ["Ir", "2b", 0, 0.3433, 0.5], ["Ir", "4c", 0.1333, 0.8409, 0.3725], ["Ir", "4c", 0.1359, 0.5109, 0.8687], ["Ir", "4c", 0.2296, 0.8332, 0.7581], ["Te", "4c", 0.0017, 0.3422, 0.6156], ["Te", "4c", 0.0023, 0.0042, 0.1159], ["Te", "4c", 0.0961, 0.3423, 0.7578], ["Te", "4c", 0.1326, 0.84, 0.2574], ["Te", "4c", 0.1335, 0.499, 0.9863], ["Te", "4c", 0.1363, 0.8431, 0.4891], ["Te", "4c", 0.2309, 0.5021, 0.1313], ["Te", "4c", 0.2322, 0.8415, 0.6398]], "relaxed_in": "r²SCAN+rVV10", "starting_structure": "a measured one from the Crystallography Open Database"}}, "values": {"exfoliation_energy_meV_per_Å2": null, "exfoliation_energy_without_relaxing_the_layer_meV_per_Å2": 46.1, "layer_band_gap_eV": null, "layer_spacing_in_the_crystal_Å": 5.51, "shortest_contact_between_layers_Å": 3.42}, "ground_state": {"method": "r²SCAN+rVV10", "program": "dft", "energy_above_hull_meV_per_atom": 32, "magnetic_order": "none"}, "notes_on_the_results": {"notes": ["As the free layer relaxes it breaks or forms bonds (Ir–Ir goes from 3.97 to 3.36 Å), so it's no longer the crystal's layer. So the relaxed layer's figures are unreliable, and none is given as a value. Its structure is given as its runs left it.", "The remaining notes are on the crystal's structure and ground state.", "The crystal lies 32 meV per atom above another structure of this formula, one from the Materials Project in space group C2/m."]}, "run_times": {"this_property": ["r²SCAN+rVV10 single point, 16 runs (24 atoms): from 67 s (42 k-points, cell with vacuum) to 5.2 min (504 k-points) on 16 vCPUs, summing to 44 min.", "r²SCAN+rVV10 relaxation in a fixed cell, 7 runs (24 atoms, 42 k-points, cell with vacuum): from 61 s (7 steps) to 3.3 min (8 steps) on 16 vCPUs, summing to 12 min.", "r²SCAN+rVV10 single point with band energies (24 atoms, 42 k-points, bands at 55 k-points, cell with vacuum): 76 s on 16 vCPUs (AMD EPYC).", "Together these used 15 vCPU-hours."]}}